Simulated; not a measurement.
{"formula": "C26H28N6O4S2", "space_group": "P-1", "property": "effective masses", "method": {"name": "r²SCAN+rVV10 without spin–orbit coupling or phonons, as the bare bands' conductivity masses, averaged over each edge's carriers at 300 K", "program": "The DFT code and BoltzTraP2 26.3.1"}, "notes": ["A carrier's mass is the harmonic mean over directions.", "The distance to the next band is the least at one k-point, among the states within 0.1 eV of the edge.", "A density-of-states mass gives the effective density of states at 300 K, and can lie under the conductivity mass where a band isn't parabolic.", "Values are capped at 50 mₑ. A heavier mass is only rough, and the interpolation's noise can make it far too light.", "Coordinates of k are in the reciprocal axes of the conventional cell.", "The remaining notes are on the crystal's structure and ground state.", "In a crystal of molecules, the gap in r²SCAN+rVV10 was typically 35 to 45% narrower than by G₀W₀ in our tests."], "structure": {"cell": {"a": 7.28, "b": 8.85, "c": 10.057, "alpha": 89.62, "beta": 73.5, "gamma": 78.5}, "sites": [["C", "2i", 0.0114, 0.4761, 0.0684], ["C", "2i", 0.056, 0.4043, 0.3236], ["C", "2i", 0.1168, 0.6102, 0.7036], ["C", "2i", 0.1395, 0.5741, 0.8335], ["C", "2i", 0.175, 0.0507, 0.1122], ["C", "2i", 0.2013, 0.4483, 0.2175], ["C", "2i", 0.2042, 0.1975, 0.6703], ["C", "2i", 0.2147, 0.0521, 0.482], ["C", "2i", 0.2745, 0.6545, 0.5879], ["C", "2i", 0.3619, 0.2594, 0.5974], ["C", "2i", 0.3711, 0.1073, 0.3992], ["C", "2i", 0.3956, 0.7759, 0.1434], ["C", "2i", 0.4485, 0.2138, 0.4572], ["H", "2i", 0.0761, 0.3818, 0.4249], ["H", "2i", 0.0847, 0.051, 0.2195], ["H", "2i", 0.0898, 0.1187, 0.051], ["H", "2i", 0.134, 0.2326, 0.7794], ["H", "2i", 0.1547, 0.9682, 0.4379], ["H", "2i", 0.2723, 0.5797, 0.8598], ["H", "2i", 0.3087, 0.0927, 0.1047], ["H", "2i", 0.3079, 0.7687, 0.2504], ["H", "2i", 0.3392, 0.4567, 0.2352], ["H", "2i", 0.3575, 0.7696, 0.7314], ["H", "2i", 0.4167, 0.34, 0.6479], ["H", "2i", 0.4352, 0.0686, 0.2912], ["H", "2i", 0.4684, 0.6607, 0.0969], ["H", "2i", 0.5023, 0.8484, 0.1378], ["O", "2i", 0.2886, 0.6213, 0.4668], ["O", "2i", 0.3655, 0.8566, 0.8956], ["N", "2i", 0.1289, 0.0953, 0.6164], ["N", "2i", 0.1813, 0.4843, 0.0929], ["N", "2i", 0.3947, 0.7322, 0.629], ["S", "2i", 0.2357, 0.8555, 0.0428]], "relaxed_in": "r²SCAN+rVV10", "starting_structure": "a measured one from the Crystallography Open Database"}, "values": {"electron_mass_mₑ": 11, "electron_masses_by_direction_mₑ": {"at 2° from [10−1]": 6.8, "at 20° from [101]": 10, "at 2° from the normal to the ac plane": "over 50"}, "electron_density_of_states_mass_mₑ": 9.1, "effective_density_of_conduction_states_at_300_K_per_cm3": 6.9e+20, "conduction_bottom_at": "zone-boundary point k = (0, 0.5, −0.5)", "distance_to_the_next_conduction_band_eV": 0.02, "hole_mass_mₑ": 12, "hole_masses_by_direction_mₑ": {"at 9° from a": 5.1, "at 4° from [01−1]": 31, "at 10° from [1−1−1]": "over 50"}, "hole_density_of_states_mass_mₑ": 7.5, "effective_density_of_valence_states_at_300_K_per_cm3": 5.1e+20, "valence_top_at": "zone-boundary point k = (0.5, 0, 0)", "distance_to_the_next_valence_band_eV": 0.08}, "ground_state": {"method": "r²SCAN+rVV10", "program": "dft", "energy_above_hull_meV_per_atom": 217, "magnetic_order": "none"}, "notes_on_the_results": {"notes": ["Electrons, whose edge lies at the zone-boundary point k = (0, 0.5, −0.5): 6.75 mₑ at 2° from [10−1], 10.1 at 20° from [101] and 59 at 2° from the normal to the ac plane, with a harmonic mean of 11.3. Their density-of-states mass, with all bands and valleys, is 9.07 mₑ. At the edge's own wavevector, the next band lies 0.19 eV higher. Among the states within 0.1 eV of the edge, that vertical distance falls to about 0.02 eV.", "Holes, whose edge lies at the zone-boundary point k = (0.5, 0, 0): 5.10 mₑ at 9° from a, 31.1 at 4° from [01−1] and 56 at 10° from [1−1−1], with a harmonic mean of 12.2. Their density-of-states mass, with all bands and valleys, is 7.47 mₑ. At the edge's own wavevector, the next band lies 0.16 eV lower. Among the states within 0.1 eV of the edge, that vertical distance falls to about 0.08 eV."], "on_the_method": {"known_error": "We have no test on crystals of molecules or on bands as narrow as its electrons' and holes', whose masses depend strongly on the functional, and whose real carriers often hop as small polarons."}}, "run_times": {"this_property": ["r²SCAN+rVV10 single point with band energies, 6 runs (66 atoms, 18 k-points): from 5 s (bands at 1 k-point) to 80 s (bands at 320 k-points) on 16 vCPUs, summing to 3.7 min.", "BoltzTraP2, band interpolation and Boltzmann transport (66 atoms, 8 bands, 345 irreducible k-points): 5 s on 4 vCPUs (AMD EPYC).", "Together these used 60 vCPU-minutes."]}}